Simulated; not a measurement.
{"formula": "K2Ni(C4O2S2)2·2H2O", "space_group": "P2_1/c", "property": "band gap", "method": {"name": "HSE06, without phonons or spin–orbit coupling, but for the values that name the coupling", "program": "dft", "known_error": "In our tests on eight compounds of Cr, Fe, Co or Ni without moments, HSE06's gap was always wider than the measured one, by 0.5 to 2.3 eV, about as much as it lay above plain r²SCAN's."}, "notes": ["If this gap lies between the filled and the empty d levels of Ni, HSE06 may overstate it, since in pyrite it sets such levels over 1 eV farther apart than GW does (Zhang and Jiang, 2021, Front. Chem. 9, 747972).", "Coordinates of k are in the reciprocal axes of the conventional cell."], "structure": {"cell": {"a": 8.065, "b": 15.178, "c": 5.879, "beta": 91.04}, "sites": [["K", "4e", 0.4477, 0.1474, 0.0088], ["Ni", "2a", 0, 0, 0], ["H", "4e", 0.1297, 0.2065, 0.74], ["H", "4e", 0.2286, 0.183, 0.5311], ["C", "4e", 0.221, 0.5145, 0.9122], ["C", "4e", 0.2187, 0.6009, 0.8291], ["C", "4e", 0.3357, 0.537, 0.0996], ["C", "4e", 0.337, 0.6308, 0.0075], ["O", "4e", 0.2362, 0.217, 0.6705], ["O", "4e", 0.4077, 0.0005, 0.7562], ["O", "4e", 0.414, 0.6972, 0.0593], ["S", "4e", 0.1197, 0.0695, 0.2851], ["S", "4e", 0.1101, 0.6294, 0.591]], "relaxed_in": "r²SCAN+rVV10", "starting_structure": "a calculated one from the Open Quantum Materials Database"}, "values": {"band_gap_eV": 2.64, "gap_type": "indirect, but nearly direct", "valence_top_at": "Γ", "conduction_bottom_at": "zone-boundary point k = (0.5, 0, 0)", "least_direct_gap_eV": 2.65, "least_direct_gap_at": "Γ", "band_gap_with_spin_orbit_eV": 2.63}, "ground_state": {"method": "r²SCAN+rVV10", "program": "dft", "energy_above_hull_meV_per_atom": 288, "band_gap_eV": 1.32, "magnetic_order": "none"}, "notes_on_the_results": {"notes": ["The gap with spin–orbit coupling is HSE06's, less the 0.01 eV that the coupling takes from the gap in r²SCAN on this structure."]}, "run_times": {"this_property": ["HSE06 single point with band energies (50 atoms, 12 k-points, bands at 6 k-points): 54 s on 32 vCPUs (Intel Xeon).", "r²SCAN single point (50 atoms, 12 k-points): 32 s on 4 vCPUs (Intel Xeon).", "r²SCAN single point (50 atoms, 56 k-points): 30 s on 16 vCPUs (Intel Xeon).", "r²SCAN single point with band energies, 2 runs (50 atoms, 12 k-points): 7 s (bands at 10 k-points) and 36 s (bands at 46 k-points) on 16 vCPUs.", "r²SCAN+SOC single point with band energies (50 atoms, 12 k-points, with a search for the band edges over many further k-points): 18 s on 16 vCPUs (AMD EPYC).", "Together these used 55 vCPU-minutes.", "Of these, the runs added for a study of the band edges with spin–orbit coupling (methods run: r²SCAN, r²SCAN+SOC) used 26 vCPU-minutes.", "A calculation may also rest on runs that weren't added for it."]}}